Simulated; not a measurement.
{"reaction": "[GaH2(NMe2)]2 → 2 GaH2(NMe2)", "what": "Splitting the dimer of (dimethylamido)dihydridogallium, in the gas", "ligands": {"NMe2": "dimethylamido"}, "about": "Each species is calculated as one uncharged molecule in vacuum, in its lowest form found, whatever its form in a real solid, liquid or vapour. Molecules are chosen to fill series, and some have never been made.", "series": ["Splitting the dimer of MH2(NMe2), in the gas", "Splitting the dimer of Ga(NMe2)Z2, in the gas", "Splitting the dimer of GaH2Z, in the gas"], "method": {"program": "The DFT code, in Gaussian basis sets, with all electrons and scalar relativity (X2C).", "structures": "Shapes, conformers and spins were searched with the learned potential OrbMol-v2. The lowest few of each spin were then relaxed in PBE0-D3(BJ), which also gave the harmonic vibrations. That used x2c-TZVPPall on C and H, and the energies' basis on other atoms.", "energies": "Single points on those structures, each with a search for lower electronic states, in x2c-TZVPPall (quadruple zeta from K on) with added diffuse functions, and with no counterpoise correction. Open shells are unrestricted, and so is a singlet where that lowers it. Each species has the spin that is lowest in ωB97M-V, which is the main method. ωB97M(2) is a double hybrid.", "CCSD(T)": "On restricted Hartree–Fock orbitals, in x2c-TZVPPall, plus MP2's change on going to x2c-QZVPPall with added diffuse functions. Hf to Hg instead have cc-pwCVTZ-PP and cc-pwCVQZ-PP, with core potentials. The valence is correlated, with any shells just under it, and the rest is frozen. It isn't extrapolated to a complete basis.", "thermal_terms": "An ideal gas at 1 bar, of rigid rotors with PBE0-D3(BJ)'s unscaled harmonic vibrations. The entropy of modes under about 100 cm⁻¹ is damped by Grimme's formula. Only one conformer counts, so entropies and free energies of floppy molecules are rough. All the methods share these terms, and the spin–orbit shift.", "charges_and_bond_orders": "Intrinsic charges and spin populations come from the DFT code's own form of intrinsic atomic orbitals, and bond orders are Wiberg–Mayer indices in similar orbitals.", "spin_orbit_coupling": "Only degenerate radicals' first-order lowering is counted, from their PBE0 orbitals, or for a free atom from the DFT code's built-in PBE atom."}, "check_against_measurements": "This reaction counts as unchecked, as the check had too few cases like it. On 20 measured enthalpies of splitting dimers (halides of Li, Na, K, Al, Ga, In, Sn and Fe, and Al2Me6), ωB97M-V is off by a mean of 5 kJ/mol (3.1%), and passes the marks that were set beforehand.", "check_of_the_search": "Of 139 random reactions that were searched again, with 2.5 times the effort and other random starts, 0 of 263 species and 2 of 32 saddles came out over 4 kJ/mol lower. The largest fall in a barrier was 41 kJ/mol (13%). The reaction enthalpies moved by a mean of 0.1 kJ/mol (0.04%). That leaves out 1 whose repeat hadn't ended.", "products_less_reactants": {"enthalpy_at_298_K_kJ_per_mol": {"ωB97M-V": 187.6, "PBE0-D3(BJ)": 183.2, "r²SCAN-D4": 184.9, "ωB97M(2)": 191.9, "CCSD(T)": 195.6}, "agreement": "The 5 values agree on its sign. They span 12 kJ/mol, or 7% of ωB97M-V's.", "its_parts_kJ_per_mol": {"ωB97M-V electronic energy": 196.0, "spin–orbit shift": 0.0, "PBE0-D3(BJ) zero-point energy": -10.2, "heating to 298 K": 1.8}, "PBE0-D3(BJ)_entropy_at_298_K_J_per_mol_K": 196, "ωB97M-V_Gibbs_energy_at_1_bar_kJ_per_mol": {"298 K": 129, "500 K": 89, "700 K": 50}, "D3(BJ)_dispersion's_part_of_PBE0's_value_kJ_per_mol": 24.0}, "ceilings_on_the_rate": {"method": "A rough ceiling, as no path was searched: the equilibrium constant, times the rate at which the two products would rejoin if every collision of hard spheres 5 Å across did so, and at most kT/h. A barrier to rejoining, a change of spin or the need to line up makes the real rate lower, perhaps by powers of ten. It's the forward rate alone, in the high-pressure limit, so a small molecule at a reactor's pressure can be far slower, and a surface far faster. The rates aren't checked against measurements, and an error of 10 kJ/mol changes one 8-fold at 300 °C. The methods share their entropies, whose error can be tenfold too, and isn't in the spread.", "200 °C": {"log10_of_the_rate_per_s": {"ωB97M-V": -1.0, "PBE0-D3(BJ)": -0.5, "r²SCAN-D4": -0.7, "ωB97M(2)": -1.5, "CCSD(T)": -1.9}, "spread_across_methods_in_powers_of_ten": 1.4, "in_ωB97M-V": {"set_by": "the products' parting", "ΔH_kJ_per_mol": 186, "log10_of_the_prefactor_of_exp(−ΔH/RT)_per_s": 19.5}}, "300 °C": {"log10_of_the_rate_per_s": {"ωB97M-V": 2.6, "PBE0-D3(BJ)": 3.0, "r²SCAN-D4": 2.8, "ωB97M(2)": 2.2, "CCSD(T)": 1.8}, "spread_across_methods_in_powers_of_ten": 1.1, "in_ωB97M-V": {"set_by": "the products' parting", "ΔH_kJ_per_mol": 184, "log10_of_the_prefactor_of_exp(−ΔH/RT)_per_s": 19.4}}, "400 °C": {"log10_of_the_rate_per_s": {"ωB97M-V": 5.1, "PBE0-D3(BJ)": 5.4, "r²SCAN-D4": 5.3, "ωB97M(2)": 4.7, "CCSD(T)": 4.4}, "spread_across_methods_in_powers_of_ten": 1.0, "in_ωB97M-V": {"set_by": "the products' parting", "ΔH_kJ_per_mol": 183, "log10_of_the_prefactor_of_exp(−ΔH/RT)_per_s": 19.2}}}, "species": [{"species": "[GaH2(NMe2)]2", "name": "(dimethylamido)dihydridogallium dimer", "formula": "C4H16Ga2N2", "spin": "singlet", "starts_relaxed": {"by the learned potential": 64, "by DFT, until clearly higher": 2}, "in_PBE0-D3(BJ)": {"bonds_to_the_centre": [{"ligand": "H", "count": 4, "distances_Å": {"Ga–H": 1.556}, "bond_order": 0.93, "relaxed_force_constant_N_per_m": 222, "ligand's_intrinsic_charge_e": -0.16}, {"ligand": "NMe2", "count": 2, "binds": "bridging", "distances_Å": {"Ga–N": [2.018, 2.018]}, "sum_of_those_bonds'_orders": 1.13, "ligand's_intrinsic_charge_e": -0.2}], "angles_degrees": {"H–Ga–H": [126], "H–Ga–N": [109], "N–Ga–N": [89]}, "distance_between_the_centres_Å": 2.888, "bond_order_between_the_centres": 0.04, "centre's_charge_e": {"intrinsic": 0.52, "Bader": 1.36}, "dipole_moment_D": 0.04, "highest_filled_level_eV": -7.15, "orbital_gap_eV": 6.88, "zero_point_energy_kJ_per_mol": 513.0, "entropy_at_298_K_J_per_mol_K": 451, "strongest_harmonic_infrared_bands_[cm⁻¹,km/mol]": [[696, 404], [733, 239], [1955, 264], [1966, 421], [3010, 246]], "atoms_Å": "Ga 0.000 0.000 0.000; H -0.499 0.201 1.460; H 1.488 -0.094 -0.445; C -0.096 1.979 -2.154; N -0.972 1.288 -1.211; C -1.798 2.257 -0.495; H 0.567 2.679 -1.633; H 0.524 1.263 -2.692; H -0.677 2.547 -2.888; H -2.421 2.833 -1.188; H -2.454 1.749 0.211; H -1.176 2.964 0.066; Ga -2.028 -0.216 -2.045; H -1.554 -0.416 -3.514; H -3.509 -0.117 -1.571; C -1.905 -2.221 0.086; N -1.039 -1.506 -0.849; C -0.202 -2.455 -1.579; H -2.559 -2.923 -0.443; H -2.532 -1.519 0.634; H -1.315 -2.791 0.812; H 0.431 -3.031 -0.894; H 0.447 -1.929 -2.278; H -0.815 -3.162 -2.148"}}, {"species": "GaH2(NMe2)", "name": "(dimethylamido)dihydridogallium", "formula": "C2H8GaN", "spin": "singlet", "starts_relaxed": {"by the learned potential": 24, "by DFT, until clearly higher": 1}, "in_PBE0-D3(BJ)": {"bonds_to_the_centre": [{"ligand": "H", "count": 2, "distances_Å": {"Ga–H": 1.546}, "bond_order": 0.94, "relaxed_force_constant_N_per_m": 233, "ligand's_intrinsic_charge_e": -0.15}, {"ligand": "NMe2", "count": 1, "distances_Å": {"Ga–N": 1.81}, "bond_order": 1.08, "relaxed_force_constant_N_per_m": 375, "ligand's_intrinsic_charge_e": -0.27}], "angles_degrees": {"H–Ga–H": [128], "H–Ga–N": [116]}, "centre's_charge_e": {"intrinsic": 0.57, "Bader": 1.29}, "dipole_moment_D": 0.69, "highest_filled_level_eV": -6.34, "orbital_gap_eV": 5.43, "zero_point_energy_kJ_per_mol": 251.4, "entropy_at_298_K_J_per_mol_K": 323, "strongest_harmonic_infrared_bands_[cm⁻¹,km/mol]": [[728, 130], [1026, 75], [2010, 287], [2980, 209], [3012, 96]], "atoms_Å": "Ga 0.000 0.000 0.000; H 0.446 -0.295 -1.451; H -1.437 0.140 0.553; C 1.104 0.490 2.603; N 1.331 0.209 1.209; C 2.729 0.117 0.876; H 0.036 0.555 2.815; H 1.566 1.442 2.902; H 1.530 -0.291 3.247; H 2.858 -0.095 -0.186; H 3.259 1.052 1.102; H 3.227 -0.682 1.443"}}], "notes_on_the_results": {"remarks": ["The dimer is bridged by 2 NMe2."]}, "run_times": ["search over shapes, conformers and spins, with the learned potential OrbMol-v2, 2 runs (12 to 24 atoms): 53 to 241 s each on 4 vCPUs (AMD EPYC).", "PBE0-D3(BJ) relaxations and vibrations, in the DFT code (24 atoms): 521 s on 8 vCPUs (AMD EPYC).", "single points in four functionals, with PBE0's charges and bond orders, in the DFT code (24 atoms): 181 s on 8 vCPUs (AMD EPYC).", "PBE0-D3(BJ) relaxations and vibrations, in the DFT code (12 atoms): 121 s on 4 vCPUs (AMD EPYC).", "single points in four functionals, with PBE0's charges and bond orders, in the DFT code (12 atoms): 88 s on 4 vCPUs (AMD EPYC).", "CCSD(T) in a triple-zeta basis, and MP2 in a quadruple-zeta one, in the DFT code (24 atoms): 24 s on one H200.", "CCSD(T) in a triple-zeta basis, and MP2 in a quadruple-zeta one, in the DFT code (12 atoms): 33 s on 16 vCPUs (AMD EPYC)."]}